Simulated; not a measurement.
{"material": "amorphous Sc₀.₉Mg₀.₁O₁.₄₅ on monolayer MoTe₂", "family": "amorphous insulators on monolayer channels", "design": {"channel": "MoTe2", "host": "Sc", "guest": "Mg", "share": 0.1, "nitrogen": 0}, "what": "one periodic stack of amorphous Sc₀.₉Mg₀.₁O₁.₄₅ and monolayer MoTe₂, with two interfaces", "formula": "Mg6Mo12Sc54H8O91Te24", "method": "A stack is periodic, with one perfect trigonal prismatic sheet of 12 formula units between the two faces of a film of the insulator. The film was melted and quenched alone by the learned potential PET-MAD, with every mass set to 25 u, and four hydrogens on each face, which extra anions balance (two H₂O in an oxide). Restraints kept it within 21 Å, the anions apart, and each hydrogen on an anion near its face. That potential, with D3's dispersion, laid the sheet on the film and set the stack's height. Then r²SCAN+rVV10 relaxed its atoms for up to about eight steps at Γ, and r²SCAN at one other k-point lined up the sheet and the film's middle by the potentials at their atoms. The insulator's edges are medians over 6 cells of the glass alone, which PET-MAD quenched and r²SCAN relaxed. They are from PBE0 with 1/ε∞ of exact exchange, in one snapshot of PET-MAD's zero-point and 300 K vibrations. The sheet is cut from the 2H crystal, as r²SCAN+rVV10 relaxes that. Its edges are the free sheet's in HSE06, each moved as spin–orbit coupling moves r²SCAN's. The code is our DFT code, but for the crystal, the spin–orbit shifts and the glass's ε∞, which are VASP's.", "check_against_measurements": {"summary": "This method failed its check, against 20 barriers for holes by photoemission on MoS₂ and WS₂ of one or more layers. A change of insulator was 1.31 eV off (root mean square), where 0.5 was allowed and predicting no change gives 1.28. The values were 1.0 eV off, and the worst, one each of TiO₂ and ZnO, 2.5 eV. Three changes of channel on silica were 0.95 eV off, against 0.57. Six conduction edges by internal photoemission were from 0.4 eV too low to 1.4 eV too high. These figures are from before hydrogen was tethered to the anions in the melt. The channel's gap, which the barrier for electrons subtracts, is unchecked, as are the density, the permittivity and the bonds.", "properties": {}}, "caveats": ["The barriers rest on the dipoles of the film's faces, which the potential and the assumed amount of hydrogen set, and the standard errors leave that out. The potential feels no long-range field, and nothing keeps a film unpolarised. So a stack's barriers are for the film's middle, between faces whose own can differ by 2 eV. An insulator that is grown on a sheet may meet it quite differently, and its screening of the sheet's gap isn't included.", "A stack has a gap if r²SCAN gives it over 0.3 eV at its one k-point. The others are averaged in, and the mean is unsound if they are the majority.", "By our own rule, a cell is partly crystallised if its cations' strongest Bragg peak is over half a perfect crystal's. Glassy ones have 0.15 to 0.4 of it, and some lie between.", "The hybrid's gaps of these glasses can miss those of real films by about 2 eV either way. Silica's is 9.9 eV against a measured 8.9 (Afanas'ev and Stesmans, 2000).", "The quick quench leaves defects in some films, such as molecules of water, or silicon with under four anions."], "this_stack": {"electron_barrier_ev": 2.524, "hole_barrier_ev": 2.067, "r2scan_gap_at_one_k_point_ev": 1.508}, "mean_of_all_stacks": {"electron_barrier_ev": 2.63, "hole_barrier_ev": 1.961, "percent_with_a_gap": 100.0}, "partly_crystallised": false, "strongest_bragg_peak_of_the_cations": 0.323, "closest_pair_across_without_hydrogen": {"atoms": "Te–O", "angstrom": 3.24}, "hydrogens_on_no_anion": 0, "oxygens_with_two_or_more_hydrogens": 0, "quench_ps": 13.8, "structure_from_learned_potential": {"lattice_angstrom": [[12.271, 0.0, 0.0], [-6.135, 10.627, 0.0], [0.0, 0.0, 24.329]], "sites_fractional": [["Mo", 0.154, 0.6865, 0.0668], ["Te", 0.8221, 0.3499, 0.9959], ["Te", 0.8198, 0.3483, 0.1418], ["Mo", 0.3191, 0.0165, 0.0672], ["Te", 0.9825, 0.685, 0.9974], ["Te", 0.987, 0.6847, 0.1418], ["Mo", 0.1525, 0.1839, 0.0669], ["Te", 0.8198, 0.8507, 0.9938], ["Te", 0.8173, 0.8508, 0.1418], ["Mo", 0.3208, 0.5191, 0.0652], ["Te", 0.9864, 0.1832, 0.9925], ["Te", 0.9867, 0.1834, 0.1414], ["Mo", 0.4859, 0.8503, 0.0663], ["Te", 0.1522, 0.5179, 0.9926], ["Te", 0.1548, 0.5205, 0.1383], ["Mo", 0.4867, 0.3506, 0.0669], ["Te", 0.1513, 0.016, 0.9936], ["Te", 0.1544, 0.0194, 0.1417], ["Mo", 0.6523, 0.6833, 0.0674], ["Te", 0.3192, 0.3498, 0.9927], ["Te", 0.3207, 0.3535, 0.1393], ["Mo", 0.8199, 0.0181, 0.0671], ["Te", 0.4879, 0.6852, 0.992], ["Te", 0.485, 0.6834, 0.1403], ["Mo", 0.6518, 0.1823, 0.0675], ["Te", 0.3188, 0.8505, 0.9919], ["Te", 0.3206, 0.8509, 0.1408], ["Mo", 0.8175, 0.5157, 0.0693], ["Te", 0.4851, 0.1821, 0.9934], ["Te", 0.4858, 0.1839, 0.1411], ["Mo", 0.9858, 0.8531, 0.0692], ["Te", 0.6534, 0.5169, 0.9935], ["Te", 0.6507, 0.5163, 0.1418], ["Mo", 0.9879, 0.3494, 0.0674], ["Te", 0.6534, 0.0172, 0.9924], ["Te", 0.6518, 0.0158, 0.1404], ["Sc", 0.9581, 0.5858, 0.3455], ["O", 0.6509, 0.2116, 0.4208], ["O", 0.0372, 0.5806, 0.4181], ["O", 0.271, 0.0091, 0.2809], ["O", 0.0583, 0.629, 0.5257], ["Sc", 0.2095, 0.6145, 0.3863], ["O", 0.7738, 0.5598, 0.3466], ["O", 0.1154, 0.5739, 0.7875], ["Sc", 0.2507, 0.8703, 0.3377], ["O", 0.0726, 0.0244, 0.7258], ["O", 0.7922, 0.0837, 0.4379], ["O", 0.7778, 0.8042, 0.7403], ["Sc", 0.0485, 0.8998, 0.6604], ["Sc", 0.1394, 0.7499, 0.5897], ["O", 0.2408, 0.0495, 0.634], ["O", 0.4445, 0.6119, 0.8079], ["Sc", 0.3766, 0.5137, 0.4353], ["O", 0.0465, 0.6356, 0.8804], ["O", 0.0724, 0.3774, 0.5442], ["O", 0.4016, 0.6678, 0.3766], ["Sc", 0.1774, 0.7774, 0.8338], ["Sc", 0.8051, 0.3441, 0.716], ["O", 0.4631, 0.3001, 0.592], ["O", 0.3449, 0.7953, 0.8239], ["Sc", 0.0164, 0.4291, 0.6192], ["O", 0.7266, 0.1295, 0.3326], ["O", 0.6273, 0.874, 0.3853], ["Sc", 0.5128, 0.4778, 0.6347], ["O", 0.6613, 0.883, 0.8351], ["O", 0.2378, 0.5555, 0.4673], ["O", 0.9038, 0.9493, 0.6401], ["Sc", 0.4405, 0.7462, 0.6659], ["O", 0.5101, 0.5483, 0.2967], ["O", 0.8786, 0.9089, 0.4007], ["Sc", 0.5743, 0.7135, 0.3415], ["Sc", 0.6463, 0.4417, 0.8251], ["O", 0.1212, 0.9077, 0.4741], ["O", 0.9196, 0.4093, 0.3356], ["Sc", 0.39, 0.2955, 0.512], ["O", 0.4816, 0.9619, 0.4714], ["O", 0.0043, 0.7778, 0.3807], ["Sc", 0.1947, 0.0066, 0.5497], ["O", 0.5655, 0.4098, 0.4751], ["O", 0.7356, 0.8527, 0.3], ["O", 0.6394, 0.9556, 0.5407], ["Sc", 0.5738, 0.1394, 0.3472], ["O", 0.2044, 0.53, 0.622], ["O", 0.6123, 0.6192, 0.3972], ["Sc", 0.8315, 0.5479, 0.6335], ["Sc", 0.0916, 0.6585, 0.7124], ["Sc", 0.7923, 0.0115, 0.3577], ["O", 0.168, 0.8238, 0.6721], ["Sc", 0.8492, 0.9735, 0.4774], ["O", 0.6335, 0.8343, 0.6309], ["O", 0.1327, 0.2412, 0.6671], ["O", 0.8339, 0.64, 0.4643], ["Sc", 0.1867, 0.2205, 0.7505], ["Mg", 0.2593, 0.4426, 0.6716], ["O", 0.2172, 0.9495, 0.8475], ["Sc", 0.8219, 0.0458, 0.8229], ["O", 0.9086, 0.0861, 0.5443], ["O", 0.4743, 0.5865, 0.5063], ["Mg", 0.7768, 0.0017, 0.5981], ["Mg", 0.3326, 0.9798, 0.6776], ["O", 0.8221, 0.3743, 0.6312], ["O", 0.4449, 0.9542, 0.3438], ["Sc", 0.705, 0.3602, 0.4847], ["Sc", 0.5874, 0.7545, 0.5515], ["Sc", 0.0225, 0.7177, 0.4632], ["O", 0.1475, 0.6798, 0.3205], ["Sc", 0.7161, 0.2187, 0.8347], ["O", 0.6704, 0.3338, 0.8843], ["O", 0.2338, 0.4125, 0.758], ["O", 0.3734, 0.3687, 0.372], ["O", 0.2093, 0.1423, 0.8149], ["Sc", 0.4632, 0.8537, 0.404], ["Sc", 0.7568, 0.7823, 0.6585], ["O", 0.8193, 0.5849, 0.8296], ["Sc", 0.0738, 0.9754, 0.4047], ["Mg", 0.042, 0.3624, 0.3141], ["Sc", 0.8356, 0.669, 0.7569], ["Sc", 0.6151, 0.7514, 0.7805], ["O", 0.3388, 0.4193, 0.5982], ["O", 0.4579, 0.3243, 0.803], ["O", 0.2693, 0.0168, 0.386], ["O", 0.3491, 0.1244, 0.4961], ["O", 0.3773, 0.3235, 0.701], ["Mg", 0.5274, 0.9272, 0.8126], ["O", 0.8872, 0.5354, 0.7269], ["Sc", 0.0772, 0.9591, 0.8031], ["O", 0.2715, 0.7983, 0.4141], ["O", 0.4527, 0.5778, 0.6886], ["Sc", 0.8106, 0.7133, 0.3948], ["O", 0.7369, 0.7922, 0.5055], ["Sc", 0.0448, 0.368, 0.7714], ["O", 0.1455, 0.1268, 0.3542], ["O", 0.1662, 0.3999, 0.2579], ["O", 0.6083, 0.1927, 0.6777], ["Sc", 0.9573, 0.1036, 0.6892], ["Sc", 0.2884, 0.5271, 0.5517], ["Sc", 0.8396, 0.264, 0.3914], ["O", 0.8044, 0.1489, 0.8756], ["O", 0.6456, 0.6325, 0.5949], ["O", 0.687, 0.087, 0.7742], ["O", 0.0214, 0.5947, 0.6348], ["O", 0.6299, 0.5691, 0.772], ["O", 0.2594, 0.3439, 0.4733], ["O", 0.5344, 0.8417, 0.7365], ["O", 0.2785, 0.6874, 0.7072], ["O", 0.9911, 0.3708, 0.6977], ["Sc", 0.3077, 0.6429, 0.7811], ["O", 0.5108, 0.0746, 0.8504], ["O", 0.5176, 0.2665, 0.3317], ["O", 0.3045, 0.2723, 0.2665], ["Sc", 0.3625, 0.1212, 0.8212], ["O", 0.4076, 0.729, 0.5738], ["O", 0.05, 0.8436, 0.5812], ["Sc", 0.0787, 0.2162, 0.5244], ["Sc", 0.1388, 0.2528, 0.3995], ["O", 0.0441, 0.7748, 0.7754], ["O", 0.0475, 0.1069, 0.4561], ["O", 0.4587, 0.9339, 0.6455], ["O", 0.1964, 0.4362, 0.3643], ["O", 0.9698, 0.2143, 0.3636], ["Sc", 0.3154, 0.9665, 0.4589], ["Sc", 0.2789, 0.2284, 0.6293], ["Sc", 0.5753, 0.4573, 0.3504], ["O", 0.2878, 0.8966, 0.5469], ["Mg", 0.9415, 0.5298, 0.8165], ["O", 0.992, 0.1774, 0.7698], ["O", 0.3881, 0.0909, 0.7445], ["O", 0.8674, 0.3555, 0.4668], ["O", 0.7388, 0.4768, 0.5561], ["Sc", 0.6637, 0.0951, 0.485], ["O", 0.6657, 0.3233, 0.7737], ["O", 0.6427, 0.432, 0.6669], ["O", 0.8842, 0.3518, 0.7993], ["Sc", 0.5182, 0.2719, 0.723], ["O", 0.8811, 0.7178, 0.6699], ["Sc", 0.0453, 0.4835, 0.4863], ["Sc", 0.4394, 0.4734, 0.7641], ["O", 0.796, 0.0982, 0.6652], ["O", 0.1989, 0.1731, 0.5557], ["Sc", 0.3219, 0.1713, 0.332], ["Sc", 0.6768, 0.5886, 0.5121], ["Sc", 0.3258, 0.4337, 0.3041], ["O", 0.6406, 0.2124, 0.5361], ["Sc", 0.4544, 0.9081, 0.5623], ["Sc", 0.6338, 0.2962, 0.606], ["O", 0.9308, 0.9543, 0.8456], ["Sc", 0.6261, 0.0322, 0.6963], ["H", 0.2598, 0.0097, 0.2418], ["H", 0.7678, 0.8459, 0.2649], ["H", 0.1626, 0.427, 0.2212], ["H", 0.2242, 0.2318, 0.2482], ["H", 0.8851, 0.8928, 0.8737], ["H", 0.4991, 0.0606, 0.8896], ["H", 0.9885, 0.6549, 0.8986], ["H", 0.7174, 0.3718, 0.9173]]}, "structure_after_r2scan": {"lattice_angstrom": [[12.271, 0.0, 0.0], [-6.135, 10.627, 0.0], [0.0, 0.0, 24.329]], "sites_fractional": [["Mo", 0.1299, 0.723, 0.0703], ["Te", 0.8155, 0.4088, 0.0058], ["Te", 0.8134, 0.4069, 0.1386], ["Mo", 0.3126, 0.0893, 0.0706], ["Te", 0.9789, 0.7417, 0.9945], ["Te", 0.9801, 0.7407, 0.148], ["Mo", 0.1303, 0.2247, 0.0696], ["Te", 0.8128, 0.9064, 0.002], ["Te", 0.8115, 0.9066, 0.1372], ["Mo", 0.314, 0.5903, 0.0703], ["Te", 0.9797, 0.2408, 0.9922], ["Te", 0.9766, 0.2375, 0.1462], ["Mo", 0.4957, 0.9065, 0.0702], ["Te", 0.1479, 0.5733, 0.993], ["Te", 0.1473, 0.5738, 0.148], ["Mo", 0.4968, 0.4064, 0.0699], ["Te", 0.146, 0.0734, 0.9929], ["Te", 0.1455, 0.0745, 0.1471], ["Mo", 0.6301, 0.7238, 0.0698], ["Te", 0.3137, 0.4073, 0.0022], ["Te", 0.3153, 0.4078, 0.1357], ["Mo", 0.8114, 0.0884, 0.069], ["Te", 0.4798, 0.7404, 0.9925], ["Te", 0.4806, 0.7403, 0.1475], ["Mo", 0.6302, 0.2237, 0.0703], ["Te", 0.3125, 0.9061, 0.0029], ["Te", 0.313, 0.906, 0.1369], ["Mo", 0.8125, 0.5901, 0.0713], ["Te", 0.478, 0.238, 0.9931], ["Te", 0.4805, 0.24, 0.1478], ["Mo", 0.9948, 0.9077, 0.0707], ["Te", 0.6471, 0.5731, 0.9928], ["Te", 0.6453, 0.5732, 0.1479], ["Mo", 0.9972, 0.4075, 0.0708], ["Te", 0.645, 0.0729, 0.9923], ["Te", 0.6463, 0.0732, 0.1472], ["Sc", 0.9624, 0.5752, 0.3457], ["O", 0.6577, 0.2007, 0.4193], ["O", 0.0435, 0.5748, 0.4185], ["O", 0.2756, 0.9978, 0.2783], ["O", 0.0548, 0.616, 0.5262], ["Sc", 0.2168, 0.6082, 0.3863], ["O", 0.7719, 0.5325, 0.3544], ["O", 0.1128, 0.5623, 0.7896], ["Sc", 0.2583, 0.8605, 0.3347], ["O", 0.0727, 0.0125, 0.7242], ["O", 0.7867, 0.0606, 0.4367], ["O", 0.7772, 0.7938, 0.7392], ["Sc", 0.0485, 0.8873, 0.6589], ["Sc", 0.1419, 0.7372, 0.5896], ["O", 0.244, 0.0394, 0.6321], ["O", 0.4439, 0.5998, 0.8066], ["Sc", 0.3792, 0.5073, 0.4361], ["O", 0.0374, 0.6304, 0.8826], ["O", 0.0761, 0.3694, 0.544], ["O", 0.411, 0.6597, 0.3814], ["Sc", 0.1738, 0.7653, 0.834], ["Sc", 0.8066, 0.3381, 0.7149], ["O", 0.4643, 0.2945, 0.5873], ["O", 0.3421, 0.7831, 0.8241], ["Sc", 0.0147, 0.4203, 0.618], ["O", 0.7408, 0.1271, 0.331], ["O", 0.6329, 0.8686, 0.3628], ["Sc", 0.5128, 0.4686, 0.6325], ["O", 0.6588, 0.8717, 0.8341], ["O", 0.2406, 0.547, 0.4677], ["O", 0.9048, 0.9374, 0.6382], ["Sc", 0.4372, 0.7336, 0.6662], ["O", 0.5111, 0.5235, 0.3041], ["O", 0.8819, 0.9021, 0.4011], ["Sc", 0.5778, 0.6888, 0.3427], ["Sc", 0.644, 0.4283, 0.8247], ["O", 0.1245, 0.8949, 0.4724], ["O", 0.9303, 0.4019, 0.3359], ["Sc", 0.3904, 0.2809, 0.5082], ["O", 0.4888, 0.9503, 0.4686], ["O", 0.004, 0.7644, 0.3791], ["Sc", 0.1988, 0.9945, 0.5477], ["O", 0.5666, 0.3947, 0.4622], ["O", 0.7609, 0.763, 0.3113], ["O", 0.6403, 0.9496, 0.543], ["Sc", 0.5838, 0.132, 0.3448], ["O", 0.2042, 0.5247, 0.6211], ["O", 0.6123, 0.6067, 0.4056], ["Sc", 0.8287, 0.5392, 0.6285], ["Sc", 0.089, 0.6458, 0.7125], ["Sc", 0.8068, 0.0108, 0.3595], ["O", 0.1677, 0.8117, 0.6715], ["Sc", 0.8567, 0.9631, 0.478], ["O", 0.6343, 0.8252, 0.6318], ["O", 0.1328, 0.2293, 0.6655], ["O", 0.8341, 0.6386, 0.4636], ["Sc", 0.1866, 0.2092, 0.7492], ["Mg", 0.2565, 0.4331, 0.6708], ["O", 0.2157, 0.9383, 0.8459], ["Sc", 0.8196, 0.0342, 0.8211], ["O", 0.9111, 0.0796, 0.5435], ["O", 0.4769, 0.5721, 0.5074], ["Mg", 0.7795, 0.993, 0.5978], ["Mg", 0.3319, 0.9682, 0.6773], ["O", 0.8213, 0.3665, 0.6289], ["O", 0.4524, 0.9497, 0.3406], ["Sc", 0.7082, 0.3505, 0.4822], ["Sc", 0.588, 0.7427, 0.5536], ["Sc", 0.0176, 0.7055, 0.4636], ["O", 0.1526, 0.6697, 0.3202], ["Sc", 0.7141, 0.2067, 0.8337], ["O", 0.6731, 0.3236, 0.8841], ["O", 0.2324, 0.4008, 0.7569], ["O", 0.3634, 0.3416, 0.3752], ["O", 0.2071, 0.1304, 0.8136], ["Sc", 0.4777, 0.8494, 0.3989], ["Sc", 0.7572, 0.7713, 0.6575], ["O", 0.8164, 0.5731, 0.8294], ["Sc", 0.0762, 0.9632, 0.4035], ["Mg", 0.0509, 0.3529, 0.3151], ["Sc", 0.8328, 0.6559, 0.7561], ["Sc", 0.6136, 0.7406, 0.7795], ["O", 0.335, 0.4083, 0.5991], ["O", 0.4566, 0.3117, 0.8018], ["O", 0.2668, 0.9996, 0.3841], ["O", 0.3527, 0.1112, 0.4933], ["O", 0.3794, 0.3126, 0.6992], ["Mg", 0.5241, 0.915, 0.8118], ["O", 0.8871, 0.5257, 0.7276], ["Sc", 0.0754, 0.9472, 0.8021], ["O", 0.2859, 0.7916, 0.4101], ["O", 0.4529, 0.5679, 0.6871], ["Sc", 0.8141, 0.7049, 0.387], ["O", 0.7336, 0.7862, 0.505], ["Sc", 0.0429, 0.3563, 0.7711], ["O", 0.1458, 0.1137, 0.3529], ["O", 0.1698, 0.3801, 0.2585], ["O", 0.6076, 0.1818, 0.6755], ["Sc", 0.9585, 0.0903, 0.6883], ["Sc", 0.2874, 0.5154, 0.5518], ["Sc", 0.8465, 0.2586, 0.3907], ["O", 0.8036, 0.1379, 0.874], ["O", 0.6479, 0.6242, 0.5936], ["O", 0.6849, 0.075, 0.7734], ["O", 0.0188, 0.5849, 0.6344], ["O", 0.6292, 0.5556, 0.7703], ["O", 0.2608, 0.3362, 0.4749], ["O", 0.5331, 0.8312, 0.7357], ["O", 0.2754, 0.673, 0.7085], ["O", 0.9936, 0.3676, 0.697], ["Sc", 0.304, 0.6289, 0.7827], ["O", 0.5079, 0.0641, 0.8492], ["O", 0.5173, 0.2516, 0.3356], ["O", 0.3127, 0.2585, 0.2643], ["Sc", 0.3607, 0.1097, 0.8203], ["O", 0.4092, 0.7172, 0.5737], ["O", 0.0534, 0.8325, 0.5798], ["Sc", 0.0841, 0.2083, 0.5243], ["Sc", 0.1503, 0.2441, 0.4004], ["O", 0.0425, 0.7631, 0.7748], ["O", 0.0548, 0.0967, 0.4567], ["O", 0.4563, 0.9208, 0.645], ["O", 0.206, 0.4305, 0.3644], ["O", 0.9782, 0.2088, 0.3681], ["Sc", 0.319, 0.9512, 0.4567], ["Sc", 0.2804, 0.2187, 0.6276], ["Sc", 0.5738, 0.4306, 0.3665], ["O", 0.2898, 0.8834, 0.5443], ["Mg", 0.9392, 0.5182, 0.8175], ["O", 0.9916, 0.1665, 0.7678], ["O", 0.3879, 0.0795, 0.7435], ["O", 0.8712, 0.3454, 0.4665], ["O", 0.7319, 0.4638, 0.5515], ["Sc", 0.6674, 0.0857, 0.4857], ["O", 0.6656, 0.3131, 0.7722], ["O", 0.643, 0.4222, 0.6643], ["O", 0.8824, 0.3404, 0.7982], ["Sc", 0.5184, 0.2604, 0.7217], ["O", 0.8808, 0.7059, 0.6687], ["Sc", 0.0489, 0.4754, 0.4857], ["Sc", 0.4394, 0.4617, 0.7627], ["O", 0.798, 0.0878, 0.6656], ["O", 0.205, 0.1625, 0.5532], ["Sc", 0.323, 0.155, 0.331], ["Sc", 0.6715, 0.5818, 0.5036], ["Sc", 0.3288, 0.4128, 0.3053], ["O", 0.6403, 0.2034, 0.534], ["Sc", 0.4564, 0.8965, 0.5619], ["Sc", 0.6322, 0.286, 0.6038], ["O", 0.9275, 0.942, 0.8439], ["Sc", 0.626, 0.0205, 0.6953], ["H", 0.2888, 0.0011, 0.2392], ["H", 0.7666, 0.7254, 0.2775], ["H", 0.1607, 0.3417, 0.2232], ["H", 0.2337, 0.2133, 0.2449], ["H", 0.8776, 0.8783, 0.8706], ["H", 0.4954, 0.0479, 0.8882], ["H", 0.9732, 0.6488, 0.8946], ["H", 0.7289, 0.3645, 0.9149]]}, "definitions": "The barrier for holes is the channel's valence edge less the insulator's, and that for electrons is the insulator's conduction edge less the channel's. By our own rule, the glass's valence edge passes over one filled level for every 20 anions, which in oxides usually puts it 0.2 to 0.7 eV under the highest, and with nitrogen can put it further. Its conduction edge passes over up to as many empty levels that are spread over fewer than ten atoms.", "run_times": ["r²SCAN and HSE06 on the channel in our DFT code, 2 runs (3 to 12 atoms): 17 to 235 s each on 16 vCPUs (AMD EPYC, Intel Xeon).", "melt, quench and vibrations of the glass with PET-MAD, 6 runs (108 atoms): 917 to 2,908 s each on 4 vCPUs (AMD EPYC, Intel Xeon).", "r²SCAN relaxation of the glass in our DFT code, 6 runs (108 atoms): 104 to 347 s each on 16 vCPUs (AMD EPYC, Intel Xeon).", "levels of the glass in our DFT code, once with HSE06 and twice with dielectric-dependent PBE0, 6 runs (108 atoms): 238 to 462 s each on 16 vCPUs (AMD EPYC).", "melt and quench of the film with PET-MAD, 16 runs (159 atoms): 1,037 to 3,453 s each on 4 vCPUs (AMD EPYC, Intel Xeon).", "relaxation of the sheet on the film with PET-MAD and D3, 16 runs (195 atoms): 449 to 844 s each on 4 vCPUs (AMD EPYC).", "r²SCAN+rVV10 relaxation of the stack in our DFT code, 15 runs (195 atoms): 122 to 194 s each on 16 vCPUs (AMD EPYC).", "r²SCAN+rVV10 relaxation of the stack in our DFT code, with no result as it stopped with an error, 2 runs: 103 to 145 s each on 16 vCPUs (AMD EPYC)."]}